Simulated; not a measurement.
{"formula": "Cu2CdGeS4", "space_group": "I-42m", "property": "Raman spectrum", "method": {"name": "harmonic modes at Γ, from force constants, Born charges and Raman tensors by perturbation theory in r²SCAN, with Placzek's formula for a powder's areas at 532 nm and 300 K, off resonance", "program": "The DFT code, with our own scripts for the modes, their symmetries and their areas", "known_error": "In our tests on 40 insulators, half of 110 measured Raman lines were met within 1.4%, and nine in ten within 7%; the line of largest area was the one that is measured strongest in 8 of 10 crystals (whose spectra we took from memory), and no efficiency was set against a measured one."}, "notes": ["Strongest means of largest area. Widths aren't calculated, and a narrow line may stand taller.", "Only a few kinds of bond are examined in naming a mode's motion, so it may also stretch others.", "The remaining notes are on the crystal's structure and ground state.", "r²SCAN puts Cu's and Ag's filled d levels too high, so such a compound's gap is typically 0.6 to 1.1 eV too narrow, and can close."], "caution": "Some of these results are doubtful; see the notes after them.", "values": {"lines_allowed_by_symmetry": 14, "strongest_line_cm-1": 337, "strongest_line_percent_of_area": 61, "strongest_line_efficiency_1e-9_per_cm_per_sr": 24000, "total_efficiency_1e-9_per_cm_per_sr": 40000, "lines": [{"frequency_cm-1": 61, "symmetry": "E", "area_percent_of_strongest": "<1", "kinetic_energy_and_motion": "Cd 44%, Cu 40%, S 16%"}, {"frequency_cm-1": 80, "symmetry": "B1", "area_percent_of_strongest": "<1", "kinetic_energy_and_motion": "Cu 92%"}, {"frequency_cm-1": 81, "symmetry": "B2", "area_percent_of_strongest": "<1", "kinetic_energy_and_motion": "Cd 64%, Ge 20%"}, {"frequency_cm-1": 107, "symmetry": "E", "area_percent_of_strongest": "<1", "kinetic_energy_and_motion": "Cu 72%, Ge 18%"}, {"frequency_cm-1": 150, "symmetry": "B2", "area_percent_of_strongest": "<1", "kinetic_energy_and_motion": "Cu 63%, Ge 20%, S 16%; stretches Cu–S"}, {"frequency_cm-1": 159, "symmetry": "E", "area_percent_of_strongest": "<1", "kinetic_energy_and_motion": "Cu 37%, Ge 30%, Cd 21%"}, {"frequency_cm-1": 247, "symmetry": "E", "area_percent_of_strongest": 38, "kinetic_energy_and_motion": "S 73%, Cu 17%; stretches Cu–S"}, {"frequency_cm-1": 269, "symmetry": "E", "area_percent_of_strongest": 3, "kinetic_energy_and_motion": "S 86%"}, {"frequency_cm-1": 283, "symmetry": "B2", "area_percent_of_strongest": "<1", "kinetic_energy_and_motion": "S 73%, Ge 16%"}, {"frequency_cm-1": 292, "symmetry": "A1", "area_percent_of_strongest": 8, "kinetic_energy_and_motion": "S 100%"}, {"frequency_cm-1": 296, "symmetry": "B1", "area_percent_of_strongest": 3, "kinetic_energy_and_motion": "S 92%; stretches Cu–S"}, {"frequency_cm-1": 337, "symmetry": "A1", "area_percent_of_strongest": 100, "kinetic_energy_and_motion": "S 100%; stretches Ge–S"}, {"frequency_cm-1": 359, "symmetry": "E", "area_percent_of_strongest": 8, "kinetic_energy_and_motion": "S 74%, Ge 26%; stretches Ge–S"}, {"frequency_cm-1": 375, "symmetry": "B2", "area_percent_of_strongest": 1, "kinetic_energy_and_motion": "S 73%, Ge 27%; stretches Ge–S"}], "optical_modes_by_where_symmetry_allows_them": {"Raman": "2A1 + 2B1", "Raman and infrared": "4B2 + 6E", "neither Raman nor infrared": "A2"}, "mean_electronic_permittivity": 8.14}, "structure": {"cell": {"a": 5.495, "c": 10.474}, "sites": [["Cu", "4d", 0, 0.5, 0.25], ["Cd", "2a", 0, 0, 0], ["Ge", "2b", 0, 0, 0.5], ["S", "8i", 0.2267, 0.2267, 0.3663]], "relaxed_in": "r²SCAN", "starting_structure": "a calculated one from the Alexandria database"}, "ground_state": {"method": "r²SCAN", "program": "dft", "energy_above_hull_meV_per_atom": 0, "magnetic_order": "none"}, "notes_on_the_results": {"notes": ["In the vibration at 337 cm⁻¹, with the largest move of an atom taken as 0.1 Å, the first-order changes of length include +0.10 Å for Ge–S (2.25 Å long), −0.04 Å for Cu–S (2.30 Å long) and −0.03 Å for Cd–S (2.54 Å long).", "With a least direct gap of only 0.76 eV in r²SCAN, the Raman strengths are rough, and in our test a gap of 1.2 eV gave ZnO the wrong strongest line. They grow fast as a gap narrows, so any error in the gap shows in them, and a laser of 2.33 eV that is near the real gap, or above it, gives other strengths, by resonance.", "Polar modes are given at their transverse frequencies, with only the Raman area that is scattered within about 15 cm⁻¹ of those. Their longitudinal and oblique waves scatter at other frequencies, up to 388 cm⁻¹, and are left out of the lines, the total and the shares.", "A separate calculation of its harmonic spectrum, by frozen waves, found no imaginary mode at its own wavevectors."]}, "run_times": {"this_property": ["r²SCAN DFPT Γ-point phonons, permittivity and Born charges with their ground state (8 atoms, 245 k-points, further k-points of its own for the field's response): 57 s on 16 vCPUs (AMD EPYC).", "r²SCAN DFPT Raman tensors and χ⁽²⁾ with their ground state (8 atoms, 5×5×5 k-mesh, 10×10×10 k-mesh for the density and further k-points of its own for the field's response): 5.5 min on 16 vCPUs (AMD EPYC).", "Together these used 1.7 vCPU-hours."]}}